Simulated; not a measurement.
{"material": "amorphous SiO₂/largely crystalline HfO₂ with an oxide layer of 75% Sc and 25% Mg", "family": "dipole layers between amorphous silica and largely crystalline hafnia", "design": {"dopant": "Mg", "codopant": "Sc", "share": 75}, "added_cations_1e14_per_cm2": {"Mg": 1.81, "Sc": 5.44}, "method": "Learned potentials made this structure. NEP89 quenched the two films, and PET-MAD relaxed them, and then, with every mass set to 25 u, melted the middle of the stack at 5000 K, held it at 3200 K for 4.5 ps, cooled it to 1400 K in 9 ps and then to 100 K, and relaxed it. r²SCAN at 500 eV (PAW, Γ point, dipole correction) then relaxed it for up to 12 steps, towards 0.12 eV/Å. Atoms tagged 0 stayed where the potentials put them, and those tagged 2 moved as one body. The undoped stacks' and crystalline oxides' values were calculated beforehand in the DFT code, with the same PAW files. A threshold shift is the vacuum step of a blank, which is the same stack with a layer of HfO₂, less this stack's.", "check_against_measurements": "This method missed its check: for six elements, differences between mean shifts were 0.32 V off, where 0.25 was allowed and predicting no change gives 0.44. That supports a large change's direction, and not its size. The other quantities are unchecked. Measured with Sc alone, in other stacks: −0.05 V for a whole film of its oxide, with fixed charge taken out (Adachi et al., ECS Transactions 11(4), 157, 2007).", "limits": "There is no silicon channel, gate metal or fixed charge, and the layer was put at the interface by hand. The potentials have no explicit long-range electrostatics. PET-MAD's energies favour large dipoles more than r²SCAN's do, so it probably exaggerates differences between layers. The slab's free faces can set its gap. The melt's height is fixed by an assumed volume for each oxide, which the added thickness mostly repeats.", "note": "This is one small glass. Its step scatters from glass to glass by 0.6 to 1.2 V, depending on the layer, so only the mean of many is a prediction. A state's shares are as the DFT code divides it among the atoms, and another division would give other shares.", "zero_of_the_shifts": "The blank only adds HfO₂ to HfO₂, which should shift nothing, yet its vacuum step lies 0.26 ± 0.05 V from that of the stack with no layer, for an unknown cause. So the zero of these shifts is unsure by about that much, and those from the blank were mostly more negative than the measured ones. This layer's mean shift is negative from the blank and positive from the stack with no layer, so the calculation doesn't show which way it moves a threshold.", "threshold_shift_of_all_cells_V": {"mean": -0.183, "standard_error": 0.07, "cells": 128, "mean_from_the_stack_with_no_layer": 0.082}, "r2SCAN": {"vacuum_step_hafnia_less_silica_eV": -0.933, "slab_gap_eV": 3.764, "highest_filled_state_shares": {"O": 0.95, "Si": 0.03, "Hf": 0.0, "Mg": 0.02, "Sc": 0.0}, "lowest_empty_state_shares": {"O": 0.23, "Si": 0.0, "Hf": 0.04, "Mg": 0.0, "Sc": 0.73}, "threshold_shift_V": -0.463, "largest_force_left_eV_per_angstrom": 0.112, "dopants": {"Mg": {"effective_coordination_number": 3.77, "oxygen_bond_angstrom": 2.061, "share_of_its_oxygens_on_Si": 0.86, "share_of_its_oxygens_on_Hf": 0.29}, "Sc": {"effective_coordination_number": 4.85, "oxygen_bond_angstrom": 2.087, "share_of_its_oxygens_on_Si": 0.39, "share_of_its_oxygens_on_Hf": 0.7}}, "Si_O_Si_bridges": 40, "oxygens_on_one_Si": 16, "O_O_bonds": 0}, "structure_from_the_learned_potentials": {"cell_angstrom": [10.5, 10.5, 28.0], "elements": "O O Si O Si O O O O O Si Si O O O O O O O Si O O Si O O O O O Si O O O O Si O Si O Si O O Si O O O Si O O O Si O Si Si Si Si Si O O O O O O O O O Si Si Si Si O Si O Si O O O Hf O O O O O O O Hf Hf O O O O O Hf Hf O O O O O O Hf Hf O O Hf O Hf O O Hf Hf O Hf Hf O O Hf O Hf O O Hf O O O O O O Hf O Hf O O Hf O O O Hf O Hf Hf O O Hf Hf O Mg Sc Sc O Sc Sc O O O O Sc O O O O O O Mg Sc", "tags": "1110110010000111110001001100101010111010100110110100000000110000011111112122121211122221112122111121111112211221122212222121222211221112112221121111111111111111111", "positions_angstrom": [[1.226, 7.148, 15.599], [10.207, 4.577, 9.273], [1.356, 0.796, 9.115], [2.556, 7.418, 8.537], [1.162, 1.492, 12.422], [3.656, 10.027, 14.086], [2.048, 0.667, 7.71], [3.734, 3.728, 5.777], [1.282, 9.725, 9.674], [0.396, 8.59, 7.493], [4.088, 7.032, 8.187], [5.14, 9.681, 6.658], [4.251, 5.845, 7.1], [6.727, 9.605, 12.762], [4.113, 9.086, 11.529], [8.445, 2.247, 10.658], [0.345, 7.448, 9.963], [10.199, 0.767, 12.463], [7.866, 5.01, 7.388], [4.957, 4.532, 6.461], [5.914, 10.472, 7.86], [8.249, 0.018, 9.097], [1.022, 4.642, 8.351], [4.654, 8.32, 7.397], [4.64, 1.242, 12.401], [6.556, 8.967, 10.115], [7.579, 8.41, 7.688], [7.849, 2.363, 8.127], [4.181, 6.752, 16.934], [9.134, 9.117, 5.616], [9.286, 0.015, 17.307], [1.551, 3.405, 7.439], [7.16, 4.355, 9.75], [1.189, 8.236, 8.841], [8.686, 8.037, 11.492], [8.594, 4.783, 13.598], [4.029, 6.747, 15.259], [7.139, 3.821, 8.207], [3.878, 3.473, 11.232], [9.204, 5.132, 5.245], [4.578, 7.509, 11.313], [6.347, 9.361, 5.582], [3.873, 10.435, 5.985], [2.23, 4.543, 9.532], [7.179, 8.584, 11.605], [7.524, 7.031, 5.501], [6.389, 3.161, 11.998], [10.368, 1.432, 9.066], [2.306, 0.413, 6.127], [2.417, 1.806, 9.786], [7.704, 5.474, 5.839], [7.001, 9.549, 8.683], [0.225, 5.644, 5.632], [2.143, 3.384, 5.897], [7.676, 8.526, 6.063], [5.615, 3.677, 7.678], [6.231, 4.824, 5.433], [2.024, 1.841, 5.393], [4.637, 6.953, 9.755], [4.676, 5.138, 16.991], [0.423, 7.21, 5.176], [0.58, 5.734, 7.226], [1.295, 9.807, 5.461], [1.266, 4.502, 5.068], [0.193, 8.676, 5.901], [4.837, 2.88, 12.413], [7.631, 3.573, 11.091], [8.757, 1.54, 9.226], [8.572, 4.702, 11.897], [3.739, 10.382, 12.481], [1.289, 2.927, 11.655], [2.448, 3.26, 10.521], [9.237, 6.719, 21.098], [0.613, 10.026, 15.072], [7.488, 9.472, 22.871], [5.74, 8.183, 22.491], [7.811, 1.148, 15.276], [2.242, 4.199, 20.908], [5.475, 7.522, 17.562], [3.991, 1.789, 22.93], [2.222, 0.314, 12.001], [4.563, 3.66, 13.787], [6.22, 10.125, 16.881], [9.244, 2.94, 22.496], [0.489, 0.355, 21.397], [5.745, 4.191, 20.911], [0.493, 1.789, 22.925], [3.898, 2.907, 18.855], [4.063, 10.002, 19.154], [6.299, 2.805, 17.535], [9.238, 8.184, 22.49], [9.349, 4.225, 18.775], [3.985, 9.473, 22.865], [7.489, 7.032, 22.918], [0.494, 0.026, 19.345], [6.828, 7.668, 15.186], [2.888, 7.487, 17.68], [9.657, 5.868, 14.23], [7.489, 5.6, 21.391], [9.308, 9.115, 18.722], [0.543, 8.091, 18.796], [1.839, 4.673, 16.924], [7.429, 1.251, 17.283], [8.91, 2.397, 18.179], [0.249, 1.377, 17.821], [3.986, 7.034, 22.917], [3.989, 4.229, 22.863], [2.372, 4.103, 18.831], [0.288, 4.254, 15.368], [0.485, 9.475, 22.862], [3.988, 5.602, 21.391], [2.428, 0.586, 15.311], [7.496, 5.136, 18.979], [7.493, 1.787, 22.932], [3.99, 0.355, 21.403], [0.491, 4.23, 22.859], [10.194, 8.113, 14.747], [5.743, 9.442, 20.913], [2.24, 6.722, 21.093], [5.744, 2.938, 22.498], [2.242, 1.47, 21.109], [0.505, 5.44, 19.254], [5.739, 6.716, 21.101], [1.956, 0.111, 17.276], [2.237, 9.445, 20.907], [9.242, 4.194, 20.908], [2.242, 2.941, 22.494], [5.742, 1.466, 21.116], [5.462, 4.128, 18.72], [9.369, 7.767, 16.804], [9.24, 1.47, 21.112], [7.491, 0.352, 21.404], [0.727, 2.909, 18.953], [8.844, 9.55, 14.308], [3.911, 5.457, 19.353], [2.238, 8.186, 22.487], [7.104, 5.123, 14.073], [5.902, 9.272, 18.687], [0.488, 5.604, 21.386], [7.494, 4.228, 22.866], [9.233, 9.445, 20.911], [2.228, 9.272, 18.751], [9.718, 0.941, 14.485], [0.49, 7.034, 22.913], [9.568, 6.015, 10.388], [2.314, 6.704, 13.903], [6.938, 9.729, 14.742], [9.672, 5.069, 16.932], [5.743, 6.503, 13.951], [7.559, 6.913, 17.036], [1.918, 4.774, 14.309], [3.276, 2.2, 15.947], [9.321, 3.394, 14.11], [1.42, 1.794, 13.988], [0.735, 6.59, 17.465], [6.133, 7.281, 11.93], [7.404, 0.138, 19.204], [3.827, 6.663, 12.479], [0.145, 2.246, 16.007], [7.618, 8.034, 18.734], [0.826, 7.903, 13.085], [0.058, 8.789, 11.477], [3.548, 4.015, 15.451]]}, "structure_after_r2SCAN": {"cell_angstrom": [10.5, 10.5, 28.0], "elements": "O O Si O Si O O O O O Si Si O O O O O O O Si O O Si O O O O O Si O O O O Si O Si O Si O O Si O O O Si O O O Si O Si Si Si Si Si O O O O O O O O O Si Si Si Si O Si O Si O O O Hf O O O O O O O Hf Hf O O O O O Hf Hf O O O O O O Hf Hf O O Hf O Hf O O Hf Hf O Hf Hf O O Hf O Hf O O Hf O O O O O O Hf O Hf O O Hf O O O Hf O Hf Hf O O Hf Hf O Mg Sc Sc O Sc Sc O O O O Sc O O O O O O Mg Sc", "tags": "1110110010000111110001001100101010111010100110110100000000110000011111112122121211122221112122111121111112211221122212222121222211221112112221121111111111111111111", "positions_angstrom": [[1.345, 6.891, 15.433], [10.215, 4.593, 9.285], [1.346, 0.762, 9.095], [2.556, 7.418, 8.537], [1.173, 1.308, 12.287], [3.776, 9.798, 13.993], [2.048, 0.667, 7.71], [3.734, 3.728, 5.777], [1.301, 9.713, 9.66], [0.396, 8.59, 7.493], [4.088, 7.032, 8.187], [5.14, 9.681, 6.658], [4.251, 5.845, 7.1], [6.748, 9.459, 12.627], [4.179, 8.966, 11.454], [8.546, 2.221, 10.628], [0.344, 7.446, 9.939], [10.311, 0.384, 12.196], [7.866, 5.01, 7.388], [4.957, 4.532, 6.461], [5.914, 10.472, 7.86], [8.234, 0.01, 9.122], [1.022, 4.642, 8.351], [4.654, 8.32, 7.397], [4.733, 1.154, 12.407], [6.553, 8.86, 10.057], [7.579, 8.41, 7.688], [7.849, 2.363, 8.127], [4.242, 6.265, 16.747], [9.134, 9.117, 5.616], [9.32, -0.583, 17.078], [1.551, 3.405, 7.439], [7.187, 4.342, 9.743], [1.189, 8.236, 8.841], [8.669, 7.813, 11.373], [8.691, 4.479, 13.579], [4.033, 6.24, 15.092], [7.139, 3.821, 8.207], [3.867, 3.356, 11.214], [9.204, 5.132, 5.245], [4.595, 7.378, 11.261], [6.347, 9.361, 5.582], [3.873, 10.435, 5.985], [2.226, 4.499, 9.546], [7.179, 8.393, 11.512], [7.524, 7.031, 5.501], [6.434, 3.025, 11.872], [10.37, 1.401, 8.975], [2.306, 0.413, 6.127], [2.425, 1.744, 9.769], [7.704, 5.474, 5.839], [7.001, 9.549, 8.683], [0.225, 5.644, 5.632], [2.143, 3.384, 5.897], [7.676, 8.526, 6.063], [5.615, 3.677, 7.678], [6.231, 4.824, 5.433], [2.024, 1.841, 5.393], [4.664, 6.853, 9.707], [4.856, 4.694, 16.781], [0.423, 7.21, 5.176], [0.58, 5.734, 7.226], [1.295, 9.807, 5.461], [1.266, 4.502, 5.068], [0.193, 8.676, 5.901], [4.905, 2.784, 12.324], [7.691, 3.517, 11.038], [8.776, 1.52, 9.19], [8.579, 4.607, 11.901], [3.87, 10.258, 12.426], [1.249, 2.79, 11.597], [2.43, 3.192, 10.5], [9.318, 6.077, 20.852], [0.658, 9.662, 14.774], [7.569, 8.829, 22.626], [5.822, 7.54, 22.246], [7.856, 0.712, 15.115], [2.323, 3.557, 20.662], [5.52, 7.073, 17.311], [4.073, 1.147, 22.684], [2.366, 0.242, 11.99], [4.763, 3.727, 13.629], [6.242, 9.658, 16.679], [9.325, 2.298, 22.25], [0.57, -0.287, 21.152], [5.827, 3.548, 20.665], [0.574, 1.147, 22.679], [3.995, 2.352, 18.547], [4.115, 9.463, 18.939], [6.388, 2.318, 17.243], [9.32, 7.541, 22.244], [9.432, 3.661, 18.527], [4.066, 8.831, 22.62], [7.57, 6.389, 22.672], [0.566, -0.59, 19.107], [6.752, 7.298, 14.933], [2.965, 6.953, 17.517], [9.858, 5.464, 14.142], [7.57, 4.958, 21.146], [9.345, 8.501, 18.473], [0.601, 7.52, 18.501], [1.997, 4.232, 16.686], [7.484, 0.741, 17.109], [8.961, 1.8, 18.071], [0.258, 0.785, 17.652], [4.068, 6.391, 22.672], [4.071, 3.586, 22.618], [2.456, 3.526, 18.588], [0.445, 3.609, 15.108], [0.566, 8.832, 22.616], [4.069, 4.96, 21.146], [2.408, 0.247, 15.134], [7.577, 4.533, 18.804], [7.575, 1.145, 22.687], [4.071, -0.287, 21.158], [0.572, 3.588, 22.613], [10.232, 7.71, 14.589], [5.824, 8.799, 20.667], [2.321, 6.079, 20.848], [5.825, 2.295, 22.252], [2.324, 0.827, 20.864], [0.588, 4.868, 19.012], [5.82, 6.073, 20.856], [2.04, -0.373, 17.039], [2.318, 8.803, 20.662], [9.323, 3.552, 20.662], [2.324, 2.299, 22.248], [5.824, 0.824, 20.871], [5.564, 3.584, 18.485], [9.372, 7.185, 16.534], [9.321, 0.828, 20.866], [7.572, -0.29, 21.159], [0.816, 2.348, 18.682], [8.867, 9.117, 14.09], [3.988, 4.872, 19.104], [2.32, 7.543, 22.241], [7.266, 4.827, 14.215], [5.96, 8.748, 18.463], [0.57, 4.962, 21.14], [7.575, 3.585, 22.62], [9.315, 8.802, 20.666], [2.291, 8.722, 18.503], [9.707, 0.515, 14.267], [0.571, 6.392, 22.668], [9.566, 6.046, 10.418], [2.284, 6.333, 13.72], [6.935, 9.338, 14.592], [9.854, 4.417, 16.682], [5.702, 5.985, 13.767], [7.512, 6.439, 16.656], [2.003, 4.384, 14.099], [3.258, 1.899, 15.614], [9.339, 3.0, 13.917], [1.261, 1.611, 13.871], [0.799, 6.024, 17.19], [6.143, 7.094, 11.851], [7.484, -0.445, 18.986], [3.833, 6.476, 12.358], [0.12, 1.665, 15.868], [7.644, 7.464, 18.441], [0.794, 7.52, 12.89], [0.002, 8.745, 11.476], [3.624, 3.746, 15.286]]}, "run_times": ["melt and quench of 2 cells with the learned potential PET-MAD, 64 runs (163 atoms): 2,967 to 6,470 s each on 4 vCPUs (AMD EPYC, Intel Xeon).", "r²SCAN relaxation, 128 runs (163 atoms): 99 to 826 s each on 16 vCPUs (AMD EPYC, Intel Xeon).", "HSE06 single point, 4 runs (163 atoms): 669 to 952 s each on 16 vCPUs (Intel Xeon)."]}